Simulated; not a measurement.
{"formula": "Fe3Pd12Ga", "space_group": "P4/mmm", "property": "orbital make-up of the electronic states", "method": {"name": "r²SCAN, with Löwdin's projections of the states", "program": "our DFT code", "known_error": "In our tests on 61 crystals, our DFT code and VASP agreed within 0.05 eV on a centre and 1 point on a share nine times in ten, but another choice of orbitals often changes a share by 10 to 60% of itself, and typically moves a centre by 0.1 eV, or by 0.3 for an early metal's d and 0.7 for a metal's p."}, "notes": ["Our DFT code projects the states on free atoms' orbitals, made orthogonal by Löwdin's method, and our own script averages over energy, so counts and shares are approximate.", "A shell's centre is the mean energy of the middle 80% of its filled states, over all its element's atoms, and its marks are the means around their 10% and 90% points. Its count includes its share of the bonds, so a formally empty shell has one too.", "Energies are from the Fermi level, and states are counted down to −12 eV, or −17 for Ga 4s and Ga 4p. A shell may have gaps between its marks, so its centre is a mean and needn't be a level. Weight in a distant band can pull a mark far out, and the centre too.", "Densities of states are of both spins, and are converged to about 5%, except beside narrow peaks and in dips. Those at the Fermi level are averaged over about 0.1 eV, so beside a steep edge they take in its tail.", "The rest of the states lies in shells that aren't named, such as most elements' outer s, or in no orbital, as between the atoms. Most metals' empty p shells aren't projected on, so their neighbours' counts and shares take in part of that weight.", "The remaining notes are on the crystal's structure and ground state.", "r²SCAN puts the magnetic metals Cr, Fe and Co too low in energy beside many of their compounds, so one that has been made can seem unstable, most of all where that element is among its competing phases.", "r²SCAN can give a metal moments that are too large, or that the real one lacks, and can choose the wrong order."], "caution": "The crystal's structure or ground state is in some doubt; see the notes after the results.", "values": {"filled_shells": {"Fe 3d": {"electrons_per_atom": 6.3, "centre_eV": -4.07, "lower_mark_eV": -5.5, "upper_mark_eV": -1.3}, "Pd 4d": {"electrons_per_atom": 9.3, "centre_eV": -2.91, "lower_mark_eV": -5.0, "upper_mark_eV": -1.0}, "Ga 4s": {"electrons_per_atom": 1.2, "centre_eV": -6.51, "lower_mark_eV": -8.5, "upper_mark_eV": -0.8}, "Ga 4p": {"electrons_per_atom": 2.0, "centre_eV": -3.89, "lower_mark_eV": -5.9, "upper_mark_eV": -1.1}}, "states_at_the_fermi_level_per_eV_per_atom": 0.5, "mean_states_per_eV_per_atom_in_ranges_from_the_fermi_level": {"−1.5 to 0 eV": 1.08, "−0.3 to 0 eV": 0.74, "0 to 0.3 eV": 0.42, "0 to 1.5 eV": 0.72}, "shares_at_the_fermi_level_percent": {"Pd 4d": 73, "Fe 3d": 11, "Ga 4p": 2, "Ga 4s": 1, "the rest": 13}, "states_at_the_fermi_level_per_eV_per_atom_of_its_element": {"Fe 3d": 0.3, "Pd 4d": 0.49, "Ga 4s": 0.094, "Ga 4p": 0.15}}, "structure": {"cell": {"a": 3.87, "c": 15.436}, "sites": [["Fe", "1a", 0, 0, 0], ["Fe", "2g", 0, 0, 0.2511], ["Pd", "1c", 0.5, 0.5, 0], ["Pd", "1d", 0.5, 0.5, 0.5], ["Pd", "2h", 0.5, 0.5, 0.2483], ["Pd", "4i", 0, 0.5, 0.1241], ["Pd", "4i", 0, 0.5, 0.3729], ["Ga", "1b", 0, 0, 0.5]], "relaxed_in": "r²SCAN", "starting_structure": "a calculated one from the Alexandria database"}, "ground_state": {"method": "r²SCAN", "program": "our DFT code", "energy_above_hull_meV_per_atom": 18, "magnetic_order": "ferromagnetic", "kind_of_order_is_decided_in_this_method": false}, "notes_on_the_results": {"notes": ["Within 1.5 eV of the Fermi level the density of states, per eV and atom and averaged over about 0.1 eV, is highest (2.21) at the lower end of that range. Within 1.5 eV of the Fermi level it is lowest (0.29) at +1.35 eV.", "The remaining notes are on the crystal's structure and ground state.", "The magnetic order is undecided, since the lowest states are too close to rank with confidence."]}, "run_times": {"this_property": ["Our DFT code, r²SCAN single point with density of states (16 atoms, 243 k-points, 1,445-point k-mesh for the density of states, spin-polarised): 2.2 min on 16 vCPUs (Intel Xeon)."]}}